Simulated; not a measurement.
{"formula": "NbRh4In3", "space_group": "I4/mmm", "property": "plasma frequency and Fermi velocity", "method": {"name": "r²SCAN", "program": "The DFT code and BoltzTraP2 26.3.1", "known_error": "In our tests on 28 metals, its plasma frequencies missed the measured ones by 13% in the median and were mostly too high, most of all in the magnets Fe and FeSn, at 1.7 and 2.6 times the measured."}, "notes": ["BoltzTraP2 interpolated the bands from 2360 irreducible k-points. The sums over the Fermi surface are at 300 K, without spin–orbit coupling. The plasma frequency is Drude's, unscreened. All electrons are taken to have one mean free path λ, which isn't calculated. Correlations that make electrons heavier are left out."], "values": {"plasma_frequency_eV": 2.51, "rms_fermi_velocity_1e5_m_per_s": 4.34, "resistivity_times_mean_free_path_1e-16_ohm_m2": 36.4, "lowest_plasma_frequency_eV": 2.31, "highest_plasma_frequency_eV": 2.6, "resistivity_times_mean_free_path_along_best_axis_1e-16_ohm_m2": 33.6, "resistivity_times_mean_free_path_along_worst_axis_1e-16_ohm_m2": 43.7}, "structure": {"cell": {"a": 4.291, "c": 14.184}, "sites": [["Nb", "2a", 0, 0, 0], ["Rh", "8g", 0, 0.5, 0.1196], ["In", "2b", 0, 0, 0.5], ["In", "4e", 0, 0, 0.2512]], "relaxed_in": "r²SCAN", "starting_structure": "a calculated one from the Alexandria database"}, "ground_state": {"method": "r²SCAN", "program": "dft", "energy_above_hull_meV_per_atom": 0, "magnetic_order": "none"}, "notes_on_the_results": {"notes": ["The plasma frequency is 2.60 eV in the ab plane and 2.31 along c, with a root mean square of 2.51. On their own k-mesh, these sums have 0.21 states per eV and atom at the Fermi level.", "The resistivity times λ is 33.6 × 10⁻¹⁶ Ω m² in the ab plane and 43.7 along c, with a harmonic mean of 36.4."]}, "run_times": {"this_property": ["r²SCAN single point with band energies, 2 runs (8 atoms, 400 k-points): 14 s (bands at 65 k-points) and 21 s (bands at 161 k-points) on 4 vCPUs (AMD EPYC).", "r²SCAN single point with band energies, 8 runs (8 atoms, 400 k-points): from 9 s (bands at 330 k-points) to 19 s (bands at 1,180 k-points) on 16 vCPUs (AMD EPYC), summing to 2.0 min.", "BoltzTraP2, band interpolation and Boltzmann transport, 5 runs (8 atoms): from 4 s (5 bands, 161 irreducible k-points) to 45 s (5 bands, 2,360 irreducible k-points) on 4 vCPUs (AMD EPYC), summing to 68 s.", "Together these used 39 vCPU-minutes."]}}